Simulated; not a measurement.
{"formula": "Rh(O2)F4", "space_group": "P-1", "property": "magnetic ground state among collinear orders", "method": {"name": "r²SCAN+rVV10", "program": "dft", "known_error": "On insulators without a U in our tests, it told rightly whether a magnet has a net moment or is an antiferromagnet in 124 of 135, missed measured ordered moments by 0.4 μB on average, and gave an order to 9 of 22 that really have none. Its competing phases and elements may have used any of our builds. Put on one zero, their energies agreed within 0.13 meV per atom in nine of ten, but about one magnetic run in fifty ended in another state."}, "notes": ["The moments are spins alone, and a site's is that within a sphere whose radius is about 0.4 of its atom's shortest bond. That holds only a third to three quarters of a 4d or 5d ion's spin.", "A label such as F1 counts that element's sites, in the structure's order.", "Without a U, the gap in r²SCAN+rVV10 of a compound with moments on an open d shell can be several times too narrow."], "caution": "Some of these results are doubtful; see the notes after them.", "structure": {"cell": {"a": 3.055, "b": 4.475, "c": 8.004, "alpha": 62.94, "beta": 87.61, "gamma": 90.79}, "sites": [["Rh", "1a", 0, 0, 0], ["O", "2i", 0.4871, 0.1259, 0.5074], ["F", "2i", 0.0155, 0.8232, 0.8287], ["F", "2i", 0.4852, 0.7133, 0.1372]], "relaxed_in": "r²SCAN+rVV10", "starting_structure": "a calculated one from the Alexandria database"}, "values": {"magnetic_order": "antiferromagnetic", "kind_of_order_is_decided_in_this_method": true, "net_moment_μB_per_formula_unit": 0.0, "site_moments_μB": {"Rh": [0.41, -0.41], "O": [0.52, -0.52], "F1": [0.14, -0.14]}, "list_of_orders": [{"order": "the ground state's order (spins opposed in all of the Rh–Rh pairs at 3.06 Å, none at 4.47 Å and all at 7.18 Å)", "energy_meV_per_magnetic_atom": -74}, {"order": "spins opposed in all of the Rh–Rh pairs at 3.06 Å, all at 4.47 Å and none at 7.18 Å", "energy_meV_per_magnetic_atom": -74}, {"order": "spins opposed in none of the Rh–Rh pairs at 3.06 Å, all at 4.47 Å and all at 7.18 Å", "energy_meV_per_magnetic_atom": -50}, {"order": "spins opposed in half of the Rh–Rh pairs at 3.06 Å, half at 4.47 Å and none at 7.18 Å", "energy_meV_per_magnetic_atom": -37}, {"order": "parallel spins", "energy_meV_per_magnetic_atom": 0}]}, "ground_state": {"method": "r²SCAN+rVV10", "program": "dft", "energy_above_hull_meV_per_atom": 47}, "notes_on_the_results": {"notes": ["By their coarse meshes of k-points, the list's energies can be several meV off.", "The crystal's relaxation moved far from the starting structure.", "Spins are opposed in all of the Rh–Rh pairs at 3.06 Å. The spins form alternating (101) layers, 2.9 Å apart.", "This is the lowest state found from 25 collinear starts. The list's distances and energies, per Rh, are from rougher runs with fewer k-points, on one structure close to the final one. With the two compared states relaxed and with the full k-points, this state lies 76 meV per Rh below parallel spins. The list leaves out further states, from +1017 up.", "A start with parallel spins that is relaxed from this order's structure ends 40 meV per Rh above it. So the larger difference holds a change of structure, and isn't only a coupling of the spins.", "The ground state leaves out spin–orbit coupling, which is strong on Rh, and can change or remove the moments, and with them the order and any gap."]}}